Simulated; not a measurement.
{"material": "amorphous Ge₀.₇Ta₀.₃O₂.₁₅ on Ge", "family": "amorphous insulators on silicon, germanium and other cubic channels", "design": {"channel": "Ge", "host": "Ge", "guest": "Ta", "share": 0.3, "nitrogen": 0}, "what": "one periodic stack of amorphous Ge₀.₇Ta₀.₃O₂.₁₅ and Ge(001), with two interfaces", "formula": "Ta12Ge116O102", "method": "A stack is periodic, with two abrupt interfaces on Ge(001), and has no native oxide, interlayer, hydrogen or fixed charge. The insulator has just enough extra anions to take the electrons of the faces' cut bonds. The insulator was melted and quenched between the faces by the learned potential PET-MAD, with every mass set to 25 u, under restraints that keep the channel whole, its back bonds free of anions, the anions apart and the film unpolarised. Then r²SCAN relaxed it for up to about eight steps at one k-point, with the channel's inner planes held, and lined up the two sides by the potentials at their atoms. The insulator's edges are medians over 6 cells of the glass alone, which PET-MAD quenched and r²SCAN relaxed. They are from PBE0 with 1/ε∞ of exact exchange, in one snapshot of PET-MAD's zero-point and 300 K vibrations. The channel's edges are HSE06's at r²SCAN's lattice, with the valence edge raised as spin–orbit coupling raises r²SCAN's. The code is our DFT code, but for the channel's lattice and spin–orbit shift and the glass's ε∞, which are VASP's.", "check_against_measurements": {"summary": "This method failed its check, against internal photoemission from one group on 12 channels and photoemission from seven groups on silicon. Between channels, a change in the insulator's conduction edge over the channel's valence edge was 0.68 eV off (root mean square), where 0.5 was allowed and predicting no change gives 0.70. A change of insulator was 0.69 eV off for electrons, against 0.64, and 0.87 for holes, against 0.92. Without silica, both were about twice as far off as predicting no change. Against internal photoemission, the conduction edges of insulators other than silica lay 0.5 eV too low on silicon, on average, and 0.5 eV too high on germanium. Barriers for holes were 0.7 eV too high on average, and Al₂O₃'s and HfO₂'s on silicon 0.9 to 2.3 eV too high. Nine of the alloy channels weren't compared, SiGe among them. The channel's gap, which the barrier for electrons subtracts, is unchecked, as are the density, the permittivity and the bonds.", "properties": {}}, "caveats": ["The potential feels no long-range field, and it sets where the ions near the interface end up, and so the interface's dipole. Melting eight pairs again in r²SCAN moved their mean barriers by up to 0.7 eV, and the standard errors leave that out.", "A stack has a gap if r²SCAN gives it over 0.3 eV at its one k-point. The others are averaged in, and the mean is unsound if they are the majority.", "By our own rule, a cell is partly crystallised if its cations' strongest Bragg peak is over half a perfect crystal's. Glassy ones have 0.15 to 0.4 of it, and some lie between.", "The hybrid's gaps of these glasses can miss those of real films by about 2 eV either way. Silica's is 9.9 eV against a measured 8.9 (Afanas'ev and Stesmans, 2000)."], "this_stack": {"electron_barrier_ev": 1.249, "hole_barrier_ev": 4.961, "r2scan_gap_at_one_k_point_ev": 0.7}, "mean_of_all_stacks": {"electron_barrier_ev": 1.732, "hole_barrier_ev": 4.478, "percent_with_a_gap": 80.0}, "partly_crystallised": false, "strongest_bragg_peak_of_the_cations": 0.247, "mean_atom_of_the_channel_faces": {"bonds_to_insulator_anions": 2.125, "bonds_to_insulator_cations": 0.0, "bonds_along_the_face": 0.0, "share_with_under_four_bonds": 0.0}, "largest_force_left_ev_angstrom": 0.069, "quench_ps": 14.1, "structure_from_learned_potential": {"lattice_angstrom": [[11.361, 0.0, 0.0], [0.0, 11.361, 0.0], [0.0, 0.0, 31.9]], "sites_fractional": [["Ge", 0.0191, 0.0518, 0.4463], ["Ge", 0.2711, 0.2435, 0.4527], ["Ge", 0.0183, 0.5009, 0.4382], ["Ge", 0.2117, 0.7208, 0.4551], ["Ge", 0.5387, 0.0132, 0.4445], ["Ge", 0.7921, 0.3148, 0.4471], ["Ge", 0.4652, 0.4831, 0.4517], ["Ge", 0.7691, 0.7302, 0.4389], ["Ge", 0.1464, 0.3644, 0.4016], ["Ge", 0.3948, 0.1323, 0.4018], ["Ge", 0.1249, 0.884, 0.4086], ["Ge", 0.3634, 0.6276, 0.4058], ["Ge", 0.6266, 0.3961, 0.4045], ["Ge", 0.8716, 0.1456, 0.402], ["Ge", 0.6333, 0.8644, 0.4012], ["Ge", 0.8961, 0.6233, 0.3929], ["Ge", 0.0055, 0.2555, 0.3567], ["Ge", 0.2575, 0.0023, 0.3604], ["Ge", 0.0124, 0.7637, 0.3559], ["Ge", 0.2524, 0.5022, 0.3569], ["Ge", 0.5105, 0.2609, 0.3573], ["Ge", 0.7524, 0.0035, 0.3585], ["Ge", 0.4955, 0.7477, 0.3589], ["Ge", 0.7526, 0.5051, 0.3553], ["Ge", 0.125, 0.125, 0.3116], ["Ge", 0.375, 0.375, 0.3116], ["Ge", 0.125, 0.625, 0.3116], ["Ge", 0.375, 0.875, 0.3116], ["Ge", 0.625, 0.125, 0.3116], ["Ge", 0.875, 0.375, 0.3116], ["Ge", 0.625, 0.625, 0.3116], ["Ge", 0.875, 0.875, 0.3116], ["Ge", 0.0, 0.0, 0.2671], ["Ge", 0.25, 0.25, 0.2671], ["Ge", 0.0, 0.5, 0.2671], ["Ge", 0.25, 0.75, 0.2671], ["Ge", 0.5, 0.0, 0.2671], ["Ge", 0.75, 0.25, 0.2671], ["Ge", 0.5, 0.5, 0.2671], ["Ge", 0.75, 0.75, 0.2671], ["Ge", 0.125, 0.375, 0.2226], ["Ge", 0.375, 0.125, 0.2226], ["Ge", 0.125, 0.875, 0.2226], ["Ge", 0.375, 0.625, 0.2226], ["Ge", 0.625, 0.375, 0.2226], ["Ge", 0.875, 0.125, 0.2226], ["Ge", 0.625, 0.875, 0.2226], ["Ge", 0.875, 0.625, 0.2226], ["Ge", 0.0, 0.25, 0.1781], ["Ge", 0.25, 0.0, 0.1781], ["Ge", 0.0, 0.75, 0.1781], ["Ge", 0.25, 0.5, 0.1781], ["Ge", 0.5, 0.25, 0.1781], ["Ge", 0.75, 0.0, 0.1781], ["Ge", 0.5, 0.75, 0.1781], ["Ge", 0.75, 0.5, 0.1781], ["Ge", 0.125, 0.125, 0.1336], ["Ge", 0.375, 0.375, 0.1336], ["Ge", 0.125, 0.625, 0.1336], ["Ge", 0.375, 0.875, 0.1336], ["Ge", 0.625, 0.125, 0.1336], ["Ge", 0.875, 0.375, 0.1336], ["Ge", 0.625, 0.625, 0.1336], ["Ge", 0.875, 0.875, 0.1336], ["Ge", 0.9947, 0.0082, 0.0887], ["Ge", 0.2465, 0.247, 0.0896], ["Ge", 0.0013, 0.498, 0.0883], ["Ge", 0.2513, 0.7478, 0.0901], ["Ge", 0.5028, 0.9978, 0.0883], ["Ge", 0.7442, 0.2534, 0.0877], ["Ge", 0.5052, 0.4979, 0.0887], ["Ge", 0.7511, 0.7499, 0.0886], ["Ge", 0.1146, 0.3627, 0.044], ["Ge", 0.3778, 0.1266, 0.0471], ["Ge", 0.1248, 0.8764, 0.0508], ["Ge", 0.3783, 0.6244, 0.0466], ["Ge", 0.6357, 0.3879, 0.0406], ["Ge", 0.8698, 0.136, 0.042], ["Ge", 0.6259, 0.8719, 0.0429], ["Ge", 0.8773, 0.6241, 0.0452], ["Ge", 0.9562, 0.2871, 0.9932], ["Ge", 0.2478, 0.9968, 0.0076], ["Ge", 0.9909, 0.7698, 0.0059], ["Ge", 0.2702, 0.4706, 0.0098], ["Ge", 0.482, 0.2714, 0.0043], ["Ge", 0.7719, 0.9814, 0.0003], ["Ge", 0.523, 0.7216, 0.0004], ["Ge", 0.7609, 0.5261, 0.9915], ["O", 0.6627, 0.0643, 0.4756], ["Ge", 0.2649, 0.8601, 0.5456], ["Ta", 0.4716, 0.5574, 0.6614], ["Ge", 0.2584, 0.2661, 0.8789], ["O", 0.0498, 0.9741, 0.6107], ["O", 0.3991, 0.2656, 0.8995], ["O", 0.4442, 0.01, 0.905], ["O", 0.1904, 0.129, 0.8927], ["Ge", 0.9687, 0.5874, 0.8153], ["Ge", 0.0106, 0.5358, 0.5534], ["O", 0.904, 0.4156, 0.4645], ["O", 0.5993, 0.5614, 0.6267], ["O", 0.448, 0.3726, 0.762], ["O", 0.842, 0.8148, 0.4781], ["O", 0.0516, 0.75, 0.9549], ["Ge", 0.8741, 0.6636, 0.6617], ["O", 0.6848, 0.727, 0.5403], ["O", 0.5084, 0.1682, 0.7156], ["O", 0.969, 0.9687, 0.6868], ["O", 0.925, 0.644, 0.5316], ["O", 0.0375, 0.2385, 0.6792], ["O", 0.7516, 0.0088, 0.9448], ["O", 0.7481, 0.1434, 0.5632], ["O", 0.8867, 0.3303, 0.7759], ["O", 0.0226, 0.7441, 0.835], ["O", 0.9621, 0.8534, 0.757], ["Ge", 0.7398, 0.1638, 0.8491], ["O", 0.3147, 0.0627, 0.7895], ["O", 0.6113, 0.595, 0.9961], ["Ge", 0.2194, 0.5204, 0.917], ["O", 0.1442, 0.7357, 0.7252], ["O", 0.7063, 0.1564, 0.7949], ["Ge", 0.8325, 0.7693, 0.5304], ["O", 0.1062, 0.6164, 0.7846], ["Ta", 0.1099, 0.8019, 0.7813], ["O", 0.6031, 0.5593, 0.7177], ["Ge", 0.785, 0.2275, 0.7559], ["O", 0.3171, 0.9016, 0.9718], ["O", 0.353, 0.5271, 0.6207], ["O", 0.4962, 0.7769, 0.9488], ["O", 0.1308, 0.4154, 0.7413], ["O", 0.2849, 0.253, 0.7003], ["O", 0.6043, 0.1299, 0.6391], ["O", 0.7221, 0.2915, 0.4964], ["O", 0.723, 0.3324, 0.7227], ["O", 0.0062, 0.9782, 0.9138], ["Ge", 0.4269, 0.2969, 0.7155], ["Ta", 0.7492, 0.6697, 0.8898], ["O", 0.4449, 0.95, 0.6424], ["O", 0.0182, 0.4496, 0.8354], ["O", 0.5055, 0.9283, 0.8116], ["Ta", 0.3807, 0.8639, 0.9176], ["O", 0.8189, 0.2926, 0.86], ["O", 0.863, 0.4027, 0.9779], ["O", 0.8535, 0.5954, 0.8566], ["O", 0.4373, 0.9763, 0.4847], ["Ge", 0.9433, 0.3191, 0.8281], ["O", 0.5186, 0.1683, 0.5388], ["Ge", 0.3871, 0.9342, 0.7756], ["O", 0.8014, 0.7705, 0.6933], ["O", 0.4166, 0.7563, 0.8726], ["O", 0.6109, 0.1744, 0.8761], ["O", 0.6507, 0.4777, 0.7895], ["Ge", 0.4554, 0.6067, 0.873], ["Ta", 0.9973, 0.0067, 0.5534], ["O", 0.0212, 0.189, 0.8328], ["O", 0.5407, 0.1803, 0.9632], ["Ge", 0.9373, 0.123, 0.6802], ["Ge", 0.3417, 0.8362, 0.6419], ["Ge", 0.1429, 0.2782, 0.7176], ["Ge", 0.6119, 0.8186, 0.8083], ["O", 0.7197, 0.3506, 0.6236], ["O", 0.8117, 0.0307, 0.8602], ["O", 0.4151, 0.7175, 0.6662], ["Ge", 0.4995, 0.1556, 0.9113], ["O", 0.2131, 0.8868, 0.6681], ["O", 0.4184, 0.5309, 0.8273], ["O", 0.7086, 0.6041, 0.4653], ["O", 0.1318, 0.6245, 0.8911], ["O", 0.8564, 0.1088, 0.7293], ["O", 0.8227, 0.6133, 0.6133], ["Ge", 0.0658, 0.8807, 0.6526], ["O", 0.4682, 0.397, 0.6771], ["O", 0.8842, 0.8761, 0.9922], ["O", 0.3679, 0.372, 0.467], ["O", 0.3699, 0.5472, 0.9134], ["O", 0.1071, 0.9583, 0.8102], ["O", 0.1791, 0.3783, 0.9028], ["Ge", 0.8497, 0.9592, 0.9063], ["Ge", 0.3964, 0.0873, 0.5209], ["Ge", 0.2016, 0.5024, 0.6186], ["O", 0.289, 0.7849, 0.5931], ["O", 0.2784, 0.8237, 0.7841], ["O", 0.8753, 0.806, 0.9001], ["Ge", 0.0827, 0.1071, 0.9309], ["O", 0.0301, 0.1729, 0.565], ["O", 0.9841, 0.2205, 0.9424], ["Ta", 0.5382, 0.0306, 0.6834], ["O", 0.1689, 0.3534, 0.6079], ["O", 0.3673, 0.3661, 0.9856], ["O", 0.5015, 0.5504, 0.5019], ["O", 0.8766, 0.8874, 0.5614], ["Ta", 0.0685, 0.7765, 0.8976], ["O", 0.1256, 0.162, 0.4517], ["O", 0.3533, 0.5716, 0.7334], ["O", 0.2815, 0.761, 0.504], ["O", 0.6996, 0.4852, 0.5492], ["O", 0.2475, 0.2556, 0.8256], ["O", 0.6862, 0.9737, 0.6988], ["O", 0.1639, 0.5399, 0.6711], ["O", 0.955, 0.0392, 0.4972], ["O", 0.2895, 0.1857, 0.5053], ["O", 0.1225, 0.9157, 0.5345], ["Ta", 0.1596, 0.1163, 0.8052], ["O", 0.1037, 0.6092, 0.469], ["Ta", 0.1891, 0.5745, 0.7279], ["O", 0.0048, 0.7394, 0.6501], ["Ge", 0.0569, 0.3207, 0.5701], ["O", 0.8514, 0.5395, 0.6929], ["O", 0.3408, 0.9905, 0.5587], ["O", 0.2129, 0.8541, 0.8984], ["Ge", 0.6612, 0.1646, 0.5176], ["O", 0.6769, 0.797, 0.8574], ["O", 0.1866, 0.5399, 0.9697], ["O", 0.7273, 0.8647, 0.7743], ["O", 0.6038, 0.5862, 0.8851], ["O", 0.7857, 0.6086, 0.9435], ["Ge", 0.7214, 0.1977, 0.6142], ["Ge", 0.7258, 0.4927, 0.6026], ["O", 0.1215, 0.597, 0.5859], ["Ta", 0.8203, 0.8991, 0.7283], ["O", 0.8627, 0.5806, 0.7745], ["Ge", 0.644, 0.5928, 0.5152], ["O", 0.1101, 0.1633, 0.7526], ["O", 0.4496, 0.9401, 0.7258], ["O", 0.0871, 0.4177, 0.5269], ["O", 0.5445, 0.6948, 0.7874], ["Ta", 0.4985, 0.5324, 0.7745], ["O", 0.8507, 0.1407, 0.6371], ["Ta", 0.7502, 0.495, 0.7399], ["O", 0.1495, 0.0901, 0.9798], ["O", 0.9389, 0.4219, 0.5847]]}, "structure_after_r2scan": {"lattice_angstrom": [[11.361, 0.0, 0.0], [0.0, 11.361, 0.0], [0.0, 0.0, 31.9]], "sites_fractional": [["Ge", 0.0215, 0.0434, 0.4428], ["Ge", 0.2712, 0.2391, 0.4478], ["Ge", 0.0133, 0.4959, 0.4347], ["Ge", 0.2091, 0.7118, 0.4516], ["Ge", 0.5334, 0.0055, 0.4407], ["Ge", 0.7887, 0.3058, 0.4439], ["Ge", 0.4673, 0.4757, 0.449], ["Ge", 0.7668, 0.7301, 0.4363], ["Ge", 0.1447, 0.3615, 0.4007], ["Ge", 0.3958, 0.1285, 0.3995], ["Ge", 0.1253, 0.8768, 0.4078], ["Ge", 0.3627, 0.6204, 0.4052], ["Ge", 0.6272, 0.3925, 0.4034], ["Ge", 0.8707, 0.1378, 0.4014], ["Ge", 0.6296, 0.859, 0.399], ["Ge", 0.8943, 0.6234, 0.3915], ["Ge", 0.0032, 0.2526, 0.356], ["Ge", 0.2564, 0.9996, 0.3593], ["Ge", 0.0121, 0.7627, 0.3545], ["Ge", 0.2498, 0.4996, 0.3557], ["Ge", 0.5106, 0.2595, 0.356], ["Ge", 0.7498, 0.0011, 0.3573], ["Ge", 0.4921, 0.743, 0.3572], ["Ge", 0.7506, 0.5039, 0.3543], ["Ge", 0.125, 0.125, 0.3116], ["Ge", 0.375, 0.375, 0.3116], ["Ge", 0.125, 0.625, 0.3116], ["Ge", 0.375, 0.875, 0.3116], ["Ge", 0.625, 0.125, 0.3116], ["Ge", 0.875, 0.375, 0.3116], ["Ge", 0.625, 0.625, 0.3116], ["Ge", 0.875, 0.875, 0.3116], ["Ge", 0.0, 0.0, 0.2671], ["Ge", 0.25, 0.25, 0.2671], ["Ge", 0.0, 0.5, 0.2671], ["Ge", 0.25, 0.75, 0.2671], ["Ge", 0.5, 0.0, 0.2671], ["Ge", 0.75, 0.25, 0.2671], ["Ge", 0.5, 0.5, 0.2671], ["Ge", 0.75, 0.75, 0.2671], ["Ge", 0.125, 0.375, 0.2226], ["Ge", 0.375, 0.125, 0.2226], ["Ge", 0.125, 0.875, 0.2226], ["Ge", 0.375, 0.625, 0.2226], ["Ge", 0.625, 0.375, 0.2226], ["Ge", 0.875, 0.125, 0.2226], ["Ge", 0.625, 0.875, 0.2226], ["Ge", 0.875, 0.625, 0.2226], ["Ge", 0.0, 0.25, 0.1781], ["Ge", 0.25, 0.0, 0.1781], ["Ge", 0.0, 0.75, 0.1781], ["Ge", 0.25, 0.5, 0.1781], ["Ge", 0.5, 0.25, 0.1781], ["Ge", 0.75, 0.0, 0.1781], ["Ge", 0.5, 0.75, 0.1781], ["Ge", 0.75, 0.5, 0.1781], ["Ge", 0.125, 0.125, 0.1336], ["Ge", 0.375, 0.375, 0.1336], ["Ge", 0.125, 0.625, 0.1336], ["Ge", 0.375, 0.875, 0.1336], ["Ge", 0.625, 0.125, 0.1336], ["Ge", 0.875, 0.375, 0.1336], ["Ge", 0.625, 0.625, 0.1336], ["Ge", 0.875, 0.875, 0.1336], ["Ge", 0.9957, 0.006, 0.0888], ["Ge", 0.2449, 0.2468, 0.0896], ["Ge", 0.0001, 0.4987, 0.0882], ["Ge", 0.2528, 0.7443, 0.0907], ["Ge", 0.5014, 0.9977, 0.0883], ["Ge", 0.7439, 0.2529, 0.0875], ["Ge", 0.504, 0.4981, 0.0882], ["Ge", 0.7504, 0.7505, 0.0883], ["Ge", 0.1114, 0.3611, 0.0436], ["Ge", 0.3744, 0.1248, 0.0464], ["Ge", 0.1242, 0.8694, 0.0508], ["Ge", 0.3726, 0.6195, 0.0448], ["Ge", 0.634, 0.3863, 0.0399], ["Ge", 0.8683, 0.1321, 0.0415], ["Ge", 0.6219, 0.8698, 0.0418], ["Ge", 0.8738, 0.623, 0.0437], ["Ge", 0.9507, 0.2853, 0.9937], ["Ge", 0.2397, 0.9963, 0.0086], ["Ge", 0.9867, 0.7697, 0.0052], ["Ge", 0.2676, 0.4623, 0.0079], ["Ge", 0.4821, 0.2673, 0.0045], ["Ge", 0.7697, 0.9768, 0.9999], ["Ge", 0.5189, 0.717, 0.0005], ["Ge", 0.755, 0.5223, 0.9913], ["O", 0.6576, 0.0534, 0.4723], ["Ge", 0.2621, 0.8502, 0.5421], ["Ta", 0.4811, 0.5386, 0.6521], ["Ge", 0.2624, 0.2419, 0.8827], ["O", 0.0534, 0.9727, 0.6103], ["O", 0.4019, 0.2577, 0.9033], ["O", 0.4526, 0.0038, 0.9025], ["O", 0.199, 0.1174, 0.9062], ["Ge", 0.9605, 0.5768, 0.8126], ["Ge", 0.008, 0.5378, 0.5492], ["O", 0.8998, 0.4086, 0.4602], ["O", 0.6084, 0.5328, 0.6184], ["O", 0.4381, 0.3681, 0.7567], ["O", 0.8359, 0.8174, 0.476], ["O", 0.0499, 0.7443, 0.954], ["Ge", 0.8686, 0.662, 0.6577], ["O", 0.6817, 0.7213, 0.5377], ["O", 0.4894, 0.155, 0.7104], ["O", 0.9724, 0.9566, 0.6855], ["O", 0.9258, 0.6474, 0.5275], ["O", 0.0256, 0.2276, 0.6763], ["O", 0.744, 0.0025, 0.9438], ["O", 0.7373, 0.1271, 0.5595], ["O", 0.9072, 0.3003, 0.7761], ["O", 0.0164, 0.7324, 0.8324], ["O", 0.9516, 0.8533, 0.7577], ["Ge", 0.7394, 0.1542, 0.8493], ["O", 0.3002, 0.0475, 0.772], ["O", 0.6056, 0.5946, 0.9887], ["Ge", 0.213, 0.5052, 0.9134], ["O", 0.1217, 0.7321, 0.7217], ["O", 0.7089, 0.147, 0.7945], ["Ge", 0.827, 0.7686, 0.5278], ["O", 0.0942, 0.6082, 0.7804], ["Ta", 0.0981, 0.7932, 0.7796], ["O", 0.5905, 0.5474, 0.7103], ["Ge", 0.7933, 0.2158, 0.7565], ["O", 0.2994, 0.9194, 0.9651], ["O", 0.3568, 0.5103, 0.6118], ["O", 0.4774, 0.7751, 0.9495], ["O", 0.1116, 0.4154, 0.733], ["O", 0.2705, 0.2514, 0.6963], ["O", 0.5971, 0.1229, 0.6357], ["O", 0.7214, 0.2803, 0.4938], ["O", 0.7337, 0.3242, 0.7234], ["O", 0.0012, 0.976, 0.9132], ["Ge", 0.4146, 0.2881, 0.7113], ["Ta", 0.7444, 0.6613, 0.8878], ["O", 0.448, 0.9341, 0.6368], ["O", 0.0153, 0.4427, 0.8328], ["O", 0.4914, 0.9202, 0.806], ["Ta", 0.3743, 0.864, 0.9161], ["O", 0.8259, 0.2786, 0.859], ["O", 0.8568, 0.3986, 0.9769], ["O", 0.8435, 0.587, 0.8523], ["O", 0.4278, 0.9702, 0.4801], ["Ge", 0.9535, 0.3042, 0.8293], ["O", 0.5088, 0.1649, 0.5324], ["Ge", 0.3786, 0.917, 0.7678], ["O", 0.8009, 0.7677, 0.6909], ["O", 0.4134, 0.7533, 0.8704], ["O", 0.6093, 0.1778, 0.8746], ["O", 0.6402, 0.4763, 0.7837], ["Ge", 0.4495, 0.604, 0.8721], ["Ta", 0.9955, 0.0001, 0.5525], ["O", 0.0453, 0.1849, 0.837], ["O", 0.5484, 0.1749, 0.9641], ["Ge", 0.9324, 0.1069, 0.6766], ["Ge", 0.3467, 0.8183, 0.6371], ["Ge", 0.129, 0.2734, 0.7145], ["Ge", 0.6001, 0.8116, 0.8055], ["O", 0.7313, 0.334, 0.6183], ["O", 0.8071, 0.0195, 0.8599], ["O", 0.4209, 0.6969, 0.6594], ["Ge", 0.5059, 0.1486, 0.9127], ["O", 0.2179, 0.8666, 0.6636], ["O", 0.4173, 0.529, 0.8251], ["O", 0.708, 0.6026, 0.4622], ["O", 0.1215, 0.6106, 0.8894], ["O", 0.8499, 0.0952, 0.7261], ["O", 0.8178, 0.6156, 0.609], ["Ge", 0.0686, 0.8713, 0.6502], ["O", 0.4602, 0.3831, 0.6716], ["O", 0.8831, 0.8747, 0.9871], ["O", 0.3766, 0.3588, 0.4639], ["O", 0.3618, 0.5408, 0.9106], ["O", 0.1072, 0.9488, 0.8095], ["O", 0.1807, 0.3686, 0.8916], ["Ge", 0.8464, 0.9514, 0.9072], ["Ge", 0.3864, 0.0809, 0.5162], ["Ge", 0.2044, 0.4997, 0.6136], ["O", 0.2965, 0.7711, 0.5879], ["O", 0.2687, 0.8099, 0.7784], ["O", 0.8704, 0.7985, 0.8974], ["Ge", 0.0729, 0.1007, 0.9363], ["O", 0.0123, 0.1716, 0.5664], ["O", 0.9788, 0.2203, 0.9422], ["Ta", 0.5324, 0.0193, 0.6789], ["O", 0.1523, 0.3539, 0.6069], ["O", 0.3678, 0.3608, 0.984], ["O", 0.5035, 0.5412, 0.4997], ["O", 0.8716, 0.8867, 0.5593], ["Ta", 0.0634, 0.764, 0.8968], ["O", 0.1238, 0.1583, 0.4402], ["O", 0.3355, 0.5714, 0.7363], ["O", 0.2804, 0.7541, 0.5], ["O", 0.7134, 0.478, 0.5431], ["O", 0.2763, 0.199, 0.831], ["O", 0.6812, 0.9672, 0.6949], ["O", 0.1746, 0.5464, 0.6656], ["O", 0.97, 0.0375, 0.4961], ["O", 0.2754, 0.1754, 0.5006], ["O", 0.1152, 0.898, 0.5353], ["Ta", 0.1641, 0.1022, 0.8016], ["O", 0.1012, 0.601, 0.4667], ["Ta", 0.1767, 0.5727, 0.7239], ["O", 0.0002, 0.734, 0.6443], ["Ge", 0.0415, 0.3182, 0.5698], ["O", 0.8412, 0.536, 0.6876], ["O", 0.332, 0.9842, 0.5544], ["O", 0.2065, 0.8401, 0.8943], ["Ge", 0.6537, 0.1554, 0.5136], ["O", 0.6693, 0.7868, 0.8532], ["O", 0.1781, 0.5153, 0.9658], ["O", 0.7151, 0.8592, 0.771], ["O", 0.5974, 0.5802, 0.8838], ["O", 0.7842, 0.5992, 0.9403], ["Ge", 0.7184, 0.182, 0.6106], ["Ge", 0.751, 0.4752, 0.5958], ["O", 0.1231, 0.5933, 0.5805], ["Ta", 0.8125, 0.8957, 0.7269], ["O", 0.8576, 0.5625, 0.7701], ["Ge", 0.6456, 0.5856, 0.5121], ["O", 0.1003, 0.1675, 0.7529], ["O", 0.448, 0.9179, 0.7192], ["O", 0.0716, 0.4097, 0.5254], ["O", 0.5355, 0.6919, 0.7801], ["Ta", 0.4847, 0.5297, 0.7711], ["O", 0.8421, 0.1138, 0.634], ["Ta", 0.7398, 0.4897, 0.7348], ["O", 0.1182, 0.0777, 0.9877], ["O", 0.9245, 0.4306, 0.5826]]}, "definitions": "The barrier for holes is the channel's valence edge less the insulator's, and that for electrons is the insulator's conduction edge less the channel's. By our own rule, the glass's valence edge passes over one filled level for every 20 anions, which in oxides usually puts it 0.2 to 0.7 eV under the highest, and with nitrogen can put it further. Its conduction edge passes over up to as many empty levels that are spread over fewer than ten atoms.", "run_times": ["r²SCAN and HSE06 on the channel's crystal in our DFT code (8 atoms): 44 s on 16 vCPUs (Intel Xeon).", "melt, quench and vibrations of the glass with PET-MAD, 6 runs (107 atoms): 1,189 to 2,142 s each on 4 vCPUs (AMD EPYC, Intel Xeon).", "r²SCAN relaxation of the glass in our DFT code, 6 runs (107 atoms): 182 to 937 s each on 16 vCPUs (AMD EPYC, Intel Xeon).", "levels of the glass in our DFT code, once with HSE06 and twice with dielectric-dependent PBE0, 6 runs (107 atoms): 372 to 772 s each on 16 vCPUs (AMD EPYC, Intel Xeon).", "melt and quench of the insulator on the channel with PET-MAD, 10 runs (230 atoms): 1,084 to 1,915 s each on 16 vCPUs (AMD EPYC).", "r²SCAN relaxation of the stack in our DFT code, 10 runs (230 atoms): 247 to 568 s each on 16 vCPUs (Intel Xeon)."]}